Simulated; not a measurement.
{"formula": "Y3BiO7", "space_group": "P-1", "property": "point defect", "of": {"defect": "interstitial Bi"}, "method": {"name": "r²SCAN supercell at one k-point, searched from several starting structures in PBEsol, relaxed in VASP, given its energies by single points in our DFT code, corrected for its size, and set against HSE06's band edges", "program": "VASP 6.6.1 for the supercells' structures, with our DFT code for their energies, our DFT code for the band edges and the permittivity, and pydefect 0.10.1 for the correction", "known_error": "This sort of defect wasn't checked systematically, but donors' levels deeper than 0.1 eV were 0.4 eV from measured ones on average, and anion vacancies' 0.6 eV; formation energies were 0.5 eV off for Schottky and Frenkel pairs, nearly all in halides, and a like calculation of neutral oxygen vacancies was 0.8 eV off. All those tests but the oxygen vacancies' had VASP's energies for the supercells, and not our DFT code's. The cells weren't relaxed again in our DFT code, which would usually change the energies only slightly."}, "notes": ["Charges from +5 to +1 were calculated, in a supercell of 66 atoms whose images lie 9.9 Å apart. There, at one mean-value k-point, away from Γ, VASP relaxed 19 defect structures with PBEsol, and then, with r²SCAN, the best at each charge that the defect held. A relaxation stops, often at its first step in the second functional, once it is predicted to gain under 4 meV more in the first or 8 meV in the second, and that gain is counted. One that runs out of steps may have up to 50 meV left. The size correction (after Kumagai and Oba) uses a static permittivity of 15 to 21 by axis.", "The remaining notes are on the crystal's structure and ground state.", "The gap in r²SCAN is typically 20 to 30% too narrow, by our tests."], "caution": "Some of these results are doubtful; see the notes after them.", "values": {"host_band_gap_eV": 3.05, "stable_charges": [3, 1], "further_charges_may_be_stable": true, "transition_levels": [{"charges": "+3/+1", "above_valence_band_eV": 1.44, "below_conduction_band_eV": 1.61}], "formation_energy_with_fermi_level_at_valence_band_top_eV": {"+3": 0.5, "+2": 2.02, "+1": 3.39}, "formation_energy_with_fermi_level_in_mid_gap_eV": 4.92, "growth_for_these_energies": {"chemical_potentials_from_elements_at_0_K_eV": {"Bi": -2.38}, "in_equilibrium_with": ["solid Y₂O₃ from the Materials Project", "solid Y₃Bi₅O₁₂ (structure by analogy)"]}}, "structure": {"cell": {"a": 6.497, "b": 6.488, "c": 7.643, "alpha": 73.1, "beta": 89.69, "gamma": 81.3}, "sites": [["Y", "2i", 0.2651, 0.4768, 0.3869], ["Y", "2i", 0.271, 0.4629, 0.8827], ["Y", "2i", 0.462, 0.9944, 0.2516], ["Bi", "1a", 0, 0, 0], ["Bi", "1b", 0, 0, 0.5], ["O", "2i", 0.0672, 0.6517, 0.6206], ["O", "2i", 0.0741, 0.6708, 0.0366], ["O", "2i", 0.1209, 0.9013, 0.2754], ["O", "2i", 0.2964, 0.0712, 0.5145], ["O", "2i", 0.2996, 0.0759, 0.9517], ["O", "2i", 0.4436, 0.3515, 0.1671], ["O", "2i", 0.4545, 0.3624, 0.6555]], "relaxed_in": "r²SCAN", "starting_structure": "a guess, made by putting other elements into another crystal's structure, and relaxing or resizing it with learned potentials"}, "ground_state": {"method": "r²SCAN", "program": "our DFT code", "energy_above_hull_meV_per_atom": 0, "magnetic_order": "none"}, "notes_on_the_results": {"notes": ["Aligned by the mean electrostatic potential, HSE06's valence-band top lies 0.74 eV below r²SCAN's, and its conduction-band bottom 0.25 eV above r²SCAN's, whose gap is 2.05 eV with the supercell's settings. These values leave out spin–orbit coupling, which widens the ground state's gap by 0.04 eV. Unless it is said below, a deep level stays put while those edges move, so its depth changes by that edge's shift.", "The formation energies and levels are from single points in our DFT code with r²SCAN, at the same k-point, on the structures that VASP relaxed: the perfect cell's and the defect's at charges of +5, +4, +3, +2 and +1. The elements' energies are our DFT code's too, as the chemical potentials are. The structures, the spins, the orbitals that decide which states count, the band masses and the relaxation that follows a capture are VASP's. So are r²SCAN's own gap and band edges above.", "The level (+3/+1) takes more than one electron at once, but there the charge +2 lies 0.07 eV higher, so near that a negative U isn't shown. It isn't known whether the defect can turn negative.", "At a charge of +3, it has 6 O at 2.16 to 2.50 Å. At a charge of +1, it has 4 O at 2.14 to 2.36 Å, and one Bi atom has moved 1.2 Å away from it. At a charge of +5, it has 6 O at 2.05 to 2.22 Å, and one Y atom has moved 0.8 Å away from it.", "By these energies the crystal can't form from O₂ at 1000 K and 1 bar (−1.10 eV for O), so the growth that needs the least of that gas is taken, whether or not it is the best. From its element at 0 K, whatever else that would form, it costs 2.38 eV less.", "At a charge of +3 the defect can capture an electron from the conduction-band bottom, which frees 1.53 eV. Its luminescence isn't settled, since with the atoms held the charge of +2 didn't stay on the defect, so these numbers are only for information. The atoms then rearrange, by 74.4 amu^½ Å in mass-weighted distance, and give 1.23 eV to phonons, so the emission peaks at 0.30 eV. Of that relaxation, 0.43 eV is the correction for the cell's size, mostly for the ions' polarisation beyond it. The motion and its forces are only those within the cell. An atom moves by 1.5 Å or more, so that distance is too long if a like site lies nearer. By the forces that set off that motion, the phonons' mean energy is 32 meV, and so the Huang–Rhys factor is 38. That makes the band 0.47 eV wide at half its height in the cold, and 0.63 eV at 300 K. The two states' parabolas cross 0.02 eV up, which is the classical barrier to capture without light. Any error in HSE06's gap passes into these energies. This capture is at the level (+3/+2), 1.52 eV above the valence-band top and 1.53 eV below the conduction-band bottom. That isn't among the levels above, since the state at a charge of +2 misses being stable by 0.07 eV where it comes nearest. In that state, with one unpaired electron and 60% of the atoms' spin on two O and one Bi, it has 5 O at 2.14 to 2.54 Å, and one Bi atom has moved 1.1 Å away from it.", "At a charge of +5 the correction for the cell's size is 4.6 eV. It takes the charge as a point, and hasn't been tested here at so high a charge, so what rests on that state is less sure than usual.", "These further numbers aren't settled. With a calculated band mass of 0.78 free-electron masses, a hydrogen-like model would bind the electron at a charge of 0 by roughly 0.035 eV.", "At a charge of +5, but for the move of the valence-band top to HSE06's, holes are bound hardly more deeply than in the perfect crystal, if at all, and may lie on the host. So that charge isn't counted. Whether a charge more positive than +3 is stable isn't known, since that turns on an energy that this method can't give. No charge more negative than +1 was calculated. The defect may rearrange again to take more carriers, so which of those are stable isn't known.", "These numbers aren't settled, and are only for information. With the Fermi level at the valence-band top, the formation energy came out at −1.43 eV at a charge of +5, −0.36 eV at +4 and 6.40 eV or less at 0. A bound isn't a run's energy, but that of the next charge with a weakly bound carrier added. Counted from the valence-band top, the runs put the level (+5/+3) at 0.97 eV.", "The size correction reaches 2.1 eV, so the energy at a charge of +3 is less sure. Each charge's spin was chosen at a k-point that splits degenerate levels, and in PBEsol unless another came close there, so a higher one may be the true one. Only its likeliest places were calculated, so a lower one may have been missed. Only the nearest neighbours are listed, so longer bonds may be left out. In such a compound of Bi, HSE06's gap may be too wide as well as too narrow, and the levels' depths err with it. The edges' error also passes into the formation energies of charged states, and of those with a shallow or localised carrier.", "The remaining notes are on the crystal's structure and ground state.", "Learned potentials relaxed some other structures of this formula and put them higher, and DFT didn't calculate them, so one may still be lower."]}, "run_times": {"this_property": ["Our DFT code, r²SCAN single point (22 atoms, 36 k-points): 11 s on 4 vCPUs (AMD EPYC).", "Our DFT code, HSE06 single point with band energies (22 atoms, 36 k-points, bands at 1 k-point): 3.3 min on 16 vCPUs (AMD EPYC).", "Our DFT code, r²SCAN single point with band energies (22 atoms, 75 k-points, bands at 4 k-points): 8 s on 16 vCPUs (AMD EPYC).", "Our DFT code, r²SCAN DFPT Γ-point phonons, permittivity and Born charges with their ground state (22 atoms, 60 k-points, further k-points of its own for the field's response): 93 s on 16 vCPUs (AMD EPYC).", "pydefect, finite-size charge corrections, 26 runs: 2 to 3 s each on 4 vCPUs, summing to 61 s.", "Our DFT code, r²SCAN single point, 6 runs (1 k-point): from 38 s (67 atoms, charged cell) to 94 s (67 atoms, spin-polarised, charged cell) on 4 vCPUs (Intel Xeon), summing to 5.8 min.", "Its runs, timed or not, include those on the perfect crystal, and any on an element, but not those behind its hull of competing phases."]}}